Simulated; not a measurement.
{"film": "NiSi", "face": "NiSi(111)", "precursor": "NiCp(NO)", "co_reactants": ["Si3H8"], "abbreviations": {"CpH": "cyclopentadiene, C5H6", "Cp": "cyclopentadienyl, C5H5"}, "about": "A calculated cycle of thermal atomic layer deposition (ALD), in growth on one face of the film itself, so it says nothing of nucleation on another material. Its values are calculated, and use a measurement only where they say so. The precursor and the process may never have been tried, and volatility wasn't calculated. * marks an adsorbed species, (g) a gas and (s) a solid. Formulas show which atoms are joined, and no multiple bonds.", "caveat": "In rev-vdW-DF2's tests of this slab with Cl, CO and an adatom, a finer k-mesh than the energies' moved an energy of adsorption by up to 0.01 eV (0.8%), a wider cell (where the site was the same) by 0.009 eV (0.7%), and more held layers by 0.03 eV (2.3%), where the percentages are of those energies' mean size.", "series": ["Thermal ALD on NiSi(111) with Si3H8, in which the metal's precursor changes", "Thermal ALD on NiSi(111) from NiCp(NO), in which the co-reactant changes", "Thermal ALD from NiCp(NO) and Si3H8, in which the film or its face changes"], "conditions": "NiCp(NO) at 10 Pa for 2 s, then Si3H8 at 100 Pa for 10 s, each followed by 5 s in vacuum.", "method": {"slab": "The slab was cut from the crystal at rev-vdW-DF2's lattice (a = 5.156, b = 3.364, c = 5.600 Å), and is 8.2 Å thick, with its lowest 57% of atoms held and Ni and Si outermost. In rev-vdW-DF2 it had the lowest surface energy, by only 1 to 3%, of 39 endings of 9 low-index faces that aren't polar, each in its smallest cell, at chemical potentials midway between those of the film's equilibria with its two neighbouring solids.", "dft": "Plane-wave PAW DFT in our DFT code. Each adsorbed fragment and each step was calculated alone on a slab about 11 to 14 Å wide. Learned potentials proposed poses and paths, and rev-vdW-DF2 gave the structures and the adsorbates' harmonic vibrations. r²SCAN+rVV10, optB88-vdW and RPBE are single points on those. optB88-vdW is close kin to rev-vdW-DF2, so their agreement shows little. RPBE has no dispersion, and can leave a molecule unbound on those structures, which acts as a false barrier to its landing, so its kinetics means little for bulky precursors.", "network": "The steps were listed by rule: the loss of each ligand, the scissions of small fragments, chosen transfers of H and of ligands, and the ways to volatile products. A step outside that list may be faster. A metal complex or silane that any of our cycles doses is taken only in the pose in which it lands, even where a step makes it on the face. Some have a form that is lower by 0.2 to about 2 eV, so such a step can be far too slow. A larger ligand breaks down only by the one or two routes that a rough search with the learned potential PET-MAD found easiest, and takes H in one order. That choice matters: for one Ru precursor, adding other cycles' carbon fragments cut the growth 7 to 600 times, and the precursor's own deposition thousands of times.", "rates": "Harmonic transition-state theory, on the adsorbates' own modes less a saddle's lowest, with those under 50 cm⁻¹ raised to that, and ideal gases with their full entropy. There's no tunnelling, and equivalent paths count once. Diffusion and a molecule's landing in its adsorbed state are assumed to have no barrier. An atom joins or leaves a solid, with no barrier, as a bare adatom. On a flat face a lone one usually lies well above the solid, so the last ligand may leave more easily at a real step or island. A metal atom can also do so with one of the face's O, as at a kink, and in a further run with one halogen. Either can give etching, which may or may not be real. Where DFT's layers of a compound film's own elements, or of Al or Zn, gather into islands, atoms also pass straight between those and the solids, which can speed etching as well as growth, though a step's values are a lone adatom's. Other atoms first have to leave theirs.", "simulation": "Our own mean-field rate equations, with 15 sites a nm² and nothing fitted to measurements, ran from the clean face for up to 100 cycles. Residues can go on building up for thousands, so even a growth that isn't marked as still changing may later fall, or stop. By-products never return, one with a metal, Si or B but no C or H leaves no faster than its vapour pressure in that functional allows (where it isn't also a reactant, and the calculated solids and 100 Pa of O2 can make it up; RPBE's is often many powers of ten above the others', and can give false etching), and the face keeps its structure. In a cycle, residues stay on top and block the face, and a solid that their chemical potentials favour is only noted. The precursor was also run by itself, on the steps that all its cycles on this face share, and once more with its metal's carbides, nitrides, oxides and phosphides free to grow and one atomic layer of the film within reach. Any carbon of its own can also become graphite, with no barrier, in a third such run, and in no other. In those three its own O, and its N except on a nitride, are crowded as its other fragments are. No other solid has a surface of its own, so the model can miss the growth of an oxide that ends a real window. The cycles ended sooner only where they repeated exactly, or were very slow to integrate. Any others are marked as still changing if their deposit varied by over 5% plus 0.005 atoms a nm² in the last 30, unless they swing. A swing's mean can depend on the time steps. The metal and each calculated compound of the film's two elements can grow, with no barrier to nucleation or to mixing, though a bare metal atom reaches a compound only through its pure solid, and one atomic layer of the earlier film can react in each cycle, or in the whole of a reactant's run by itself. Many windows rest on that depth. Si or B that nothing takes up stays adsorbed, so its dose limits itself by assumption. Bare foreign adatoms that are under 1e-20 a site name no solid, unless the face also holds islands of them, or bare carbon chains.", "crowding": "A fragment's binding weakens as in DFT's layers of it, or of one with the same two or more atoms other than H, and steeply beyond the densest, which a small cell can make too sharp for a large ligand. Any other, and NH3, is raised by the layer's spreading pressure times its van der Waals footprint, and if it's volatile by at most its binding. Any attraction in DFT's layers is left out, unless single atoms gather into islands. A gas with a calculated vapour pressure counts as volatile above 1e-4 Pa, a sharp switch that can itself start or stop the growth. Only this cycle's own layers lend their curves, so another cycle on this face may crowd the same fragment differently. A molecule that may lie on top of the layer takes almost no room, so one that evaporates slowly can pile up past a layer. A metal complex's saddle is raised as its reactants are, and any other by the mean of its two sides. There are no hydrogen bonds between unlike species, so NH3 and H2O are hindered too much. In 5678 of our rev-vdW-DF2 calculations of a fragment or a saddle in a layer of another, made after this rule was chosen, the mean rise was 0.52 eV, and 0.80 eV by this rule, whose mean error was 0.50 eV (77% of the rises' mean size). 40% of those layers were of O, CO, Cl or F, and 75% on pure metals. A full layer can jam, since a step's products need their whole size in it, which can give a false lack of growth. Growth can be very sensitive to those sizes: making one residue 7% smaller cut one cycle's a hundredfold, and giving fragments that differ only in H their own sizes, in place of one, moved some onsets by over 200 K, in several functionals alike. The model also assumes that H crowds only H, that bare metal atoms crowd only each other, that a co-reactant's own O, N, halogen, Si, B, Al or Zn species crowd only each other (but for O beside a halide or oxide precursor), and that all the rest crowd each other. In DFT's layers those groups do crowd each other. The assumption stands in for a real layer's defects and for reactions on top of it, so the groups' amounts can add up to more than a real face holds. One further run has a single group. Where a layer was calculated in two cells, and its lone fragment binds more strongly in the wider one than in the narrower, that gain counts as part of the crowding here, also for the fragments that take its curve, and so isn't in the printed steps."}, "checks_against_measurements": ["This model missed our pass mark against published processes (70% of each outcome right, and temperatures within 50 K, better than guessing their median and 75% in order). So did an earlier version, whose cases guided its changes. It ran at its own doses, on flat faces, and is fitted to no case, but wasn't built blind to any. Growth counted, self-limited or not, at any temperature that the paper tried, unless one foreign solid stayed favoured. The figures are rev-vdW-DF2's. Its new cases are too few for a pass. Of 6 processes that grew the metal, it grew it in 3, but all of those are just old cases with one more dose. In 6 that grew an oxide or a nitride, it grew no metal, but nothing else either. For 7 precursors, its temperatures of decomposition were a mean 219 K from the published ones (42% of the absolute temperature; +162 K with its sign), or 120 K (23%; +40 K) if their carbon can become graphite, against 85 K for guessing their median. Many of the published ones are only upper bounds, and one is disputed. On the old cases, which are no test of the changes, it grew the metal in 19 of the 24 that did (RPBE in 4, and rev-vdW-DF2 in 2 if every adsorbate crowds every other), and wrongly in 3 of the 11 that didn't. It was off by 78 K (16%; +58 K) in 18 lowest reported temperatures of growth, against 47 K for guessing, and by 267 K (50%; +255 K) in 8 of decomposition, or 126 K (24%; +37 K) with graphite, against 86 K. Temperatures outside 50 to 650 °C count as those ends, and without graphite 9 of the 15 precursors didn't decompose below 650 °C. Most of the processes that grew the metal burn the ligands of Ru, Rh or Ir, and none confirms the model's growth from a chloride, or of a silicide or an aluminide.", "Against the tabulated enthalpies of 26 whole reactions of 12 precursors (halides, carbonyls and RuO₄), for each molecule of precursor, the mean absolute error was 1.57 eV (47% of the mean size) in rev-vdW-DF2, 1.59 (47%) in r²SCAN+rVV10, 1.94 (57%) in optB88-vdW and 1.76 (52%) in RPBE. Every one was too far uphill in every method, so the methods' spread doesn't show this error. VASP repeated three of them in all but RPBE, and was a further 0.05 to 0.36 eV uphill (2% to 13% of the error). In rev-vdW-DF2, 93 differences between them of over 0.3 eV (5.1 on average) were 15% off, and 95% had the right sign. So rev-vdW-DF2 missed our pass mark (0.5 eV and 15%). For 3 that burn two precursors' ligands, the mean absolute error was 5.53 eV (8.9% of the mean size) in rev-vdW-DF2, 4.46 (7.1%) in r²SCAN+rVV10, 5.67 (9.1%) in optB88-vdW and 4.88 (7.8%) in RPBE. So rev-vdW-DF2 missed our pass mark (the same).", "Against 15 barriers of small molecules on Ru, Rh, Ir and NiAl, derived from measurements (three are those of functionals that match molecular beams, one of them RPBE), the mean absolute error was 0.41 eV (46% of the mean size) in rev-vdW-DF2, 0.50 (55%) in r²SCAN+rVV10, 0.35 (39%) in optB88-vdW and 0.16 (18%) in RPBE. On average rev-vdW-DF2 put the 7 from the gas 0.56 eV (77%) too low, the 5 splittings on the surface 0.29 eV (31%) too low and the 3 recombinations 0.28 eV (22%) too high. In rev-vdW-DF2, 29 differences between them of over 0.2 eV (0.87 on average) were 58% off, and 86% had the right sign. So rev-vdW-DF2 missed our pass mark (0.2 eV and 25%, with differences under 50% off and 85% right in sign). RPBE met it. Trends between faces are barely tested. No measured case had a halogen, a precursor or a large ligand, or was on Mo or a silicide.", "Against 9 binding energies of H, O and small molecules on Ru, Rh and Ir, derived from measurements, the mean absolute error was 0.33 eV (29% of the mean size) in rev-vdW-DF2, 0.49 (43%) in r²SCAN+rVV10, 0.33 (29%) in optB88-vdW and 0.29 (25%) in RPBE. In rev-vdW-DF2, all of them were too strong. RPBE's error is mostly that of NH₃ and two alkanes, which it binds too weakly or not at all. In rev-vdW-DF2, 7 differences between them of over 0.2 eV (0.61 on average) were 25% off, and 100% had the right sign. So rev-vdW-DF2 missed our pass mark (0.2 eV and 25%, with differences under 50% off and 85% right in sign). Trends between faces are barely tested. No measured case had a halogen, a precursor or a large ligand, or was on Mo or a compound."], "this_network": {"fragments": 76, "steps": {"with a saddle": 105, "with no saddle on their lowest proposed path": 3, "with an estimated top": 1}, "layers": 22}, "how_steps_are_given": "Each functional's list is the reaction energy and the barrier (electronic, in eV), and log10 of the rate constant per second at 200, 300 and 400 °C. All are for the bare face, and count from reactants that lie apart, so crowding changes them. A rate is the constant times each reactant's coverage, and a landing's is for one site at its dose's pressure. The bonds and the prefactor are rev-vdW-DF2's, and the prefactor goes with the electronic barrier at 300 °C. The lists of fastest steps rank only scissions, chosen transfers and desorption, and not additions or most other reverse steps, which may be faster.", "cycle": {"simulation": "rev-vdW-DF2's at 600 °C", "outcome": "self-limited growth, off the film's composition, with solid C favoured", "its mean cycle's balance for each Ni atom, to two figures, without traces but with side reactions, which an endless supply of gas can make huge": "NiCp(NO)(g) + 0.67 Si3H8(g) → NiSi2(s) + 0.29 CpH(g) + 0.96 C2H2(g) + 0.65 HCN(g) + 0.99 CO(g) + 3 H2(g) + 0.17 N2(g)", "route": "One closed route along that cycle's net flows, for one unit of NiSi2. Others run beside it, so its net reaction needn't be the balance.", "net": {"reaction": "NiCp(NO)(g) + 2/3 Si3H8(g) → NiSi2(s) + 1/3 CpH(g) + 2/3 C2H2(g) + HCN(g) + CO(g) + 3 H2(g)", "electronic energy, and free energy at 200, 300 and 400 °C with each gas at 1 bar, in eV": {"rev-vdW-DF2": [0.23, -2.78, -3.33, -3.89], "r²SCAN+rVV10": [0.23, -2.78, -3.33, -3.89], "optB88-vdW": [0.3, -2.71, -3.26, -3.82], "RPBE": [0.42, -2.59, -3.14, -3.7]}, "agreement": "The functionals agree on the sign at 300 °C, where they differ by up to 0.19 eV, or 6% of its mean size.", "by_other_methods": {"about": "Enthalpy at 298 K, partly from measurement. The gases and the solid's free atoms are in each method, in Gaussians, with rev-vdW-DF2's vibrations. The atoms condense by their elements' measured enthalpies of sublimation (CRC Handbook, 2000), and a compound forms from its elements in rev-vdW-DF2. It has no spin–orbit coupling, whose lowering of a heavy atom would put deposition further downhill. No rate or simulation uses it. Against the tabulated enthalpies of 12 reductions of gaseous halides and oxides by H₂, the mean absolute error was 0.46 eV (20% of the mean size) in ωB97M-V, 0.55 (23%) in ωB97M(2) and 0.35 (15%) in CCSD(T). So ωB97M-V missed our pass mark (0.5 eV and 15%). On the 26 reactions by which the slabs' methods were checked, the mean absolute error was 0.72 eV (21% of the mean size) in ωB97M-V, 0.85 (25%) in ωB97M(2) and 0.32 (9.4%) in CCSD(T). On the 3 that burn ligands, the mean absolute error was 1.68 eV (2.7% of the mean size) in ωB97M-V, 1.68 (2.7%) in ωB97M(2) and 0.32 (2.1%) in CCSD(T) (on the 1 that gave a value). No scored case had Rh or Ir. The double hybrid ωB97M(2) can break down on Ni and Co complexes: it gives 4.0 eV for Ni(CO)4 → Ni + 4 CO, over twice CCSD(T)'s 1.9. No scored case had Co.", "enthalpy_at_25_°C_eV": {"CCSD(T)": -1.06, "ωB97M-V": -2.05, "ωB97M(2)": -0.38}}}, "doses": [{"dose": "NiCp(NO)", "sum": "NiCp(NO)(g) + 7/3 Si* → NiSi2(s) + 1/3 cyclo[CH(Si)CHCHCHCH]* + 2/3 C2H2(g) + HCN(g) + CO(g) + 1/2 H2(g)", "steps": [{"step": "NiCp(NO)(g) → NiCp(NO)*", "rev-vdW-DF2": [-2.77, 0.0, 3.8, 3.8, 3.7], "r²SCAN+rVV10": [-3.27, 0.0, 3.8, 3.8, 3.7], "optB88-vdW": [-2.86, 0.0, 3.8, 3.8, 3.7], "RPBE": [-1.33, 0.0, 3.8, 3.8, 3.7]}, {"step": "NiCp(NO)* → Ni(Cp)* + NO*", "rev-vdW-DF2": [-0.96, 0.27, 10.0, 10.4, 10.8], "r²SCAN+rVV10": [-1.04, 0.36, 9.0, 9.6, 10.1], "optB88-vdW": [-0.95, 0.28, 9.8, 10.3, 10.7], "RPBE": [-0.72, 0.31, 9.5, 10.1, 10.5], "bonds_at_the_saddle": "Ni–N 2.27 Å", "log10_prefactor": 12.8}, {"step": "Ni(Cp)* → Ni* + (Cp)*", "rev-vdW-DF2": [-0.29, 1.06, 1.6, 3.6, 4.9], "r²SCAN+rVV10": [-0.38, 1.1, 1.3, 3.3, 4.7], "optB88-vdW": [-0.23, 1.04, 1.9, 3.8, 5.2], "RPBE": [-0.02, 1.24, -0.3, 2.0, 3.6], "bonds_at_the_saddle": "Ni–C 2.95 Å", "log10_prefactor": 12.9}, {"step": "(Cp)* → cyclo[CCHCHCHCH]* + H*", "times": "2/3", "rev-vdW-DF2": [0.35, 1.64, -2.6, 0.2, 2.2], "r²SCAN+rVV10": [0.31, 1.68, -3.1, -0.1, 1.9], "optB88-vdW": [0.28, 1.65, -2.8, 0.1, 2.1], "RPBE": [0.14, 1.78, -4.1, -1.0, 1.1], "bonds_at_the_saddle": "C–H 1.87 Å", "log10_prefactor": 14.6}, {"step": "(Cp)* + Si* → cyclo[CH(Si)CHCHCHCH]*", "times": "1/3", "rev-vdW-DF2": [0.59, 0.95, 3.8, 5.6, 6.9], "r²SCAN+rVV10": [0.7, 1.14, 1.8, 4.0, 5.5], "optB88-vdW": [0.51, 0.9, 4.4, 6.1, 7.3], "RPBE": [0.54, 0.79, 5.6, 7.1, 8.1], "bonds_at_the_saddle": "Si–C 2.34 Å", "log10_prefactor": 14.0}, {"step": "cyclo[CCHCHCHCH]* → cyclo[CCCHCHCH]* + H*", "times": "2/3", "rev-vdW-DF2": [-0.51, 0.87, 5.7, 7.0, 7.9], "r²SCAN+rVV10": [-0.6, 0.93, 5.0, 6.5, 7.5], "optB88-vdW": [-0.53, 0.92, 5.1, 6.6, 7.6], "RPBE": [-0.54, 0.88, 5.5, 6.8, 7.8], "bonds_at_the_saddle": "C–H 1.49 Å", "log10_prefactor": 14.6}, {"step": "cyclo[CCCHCHCH]* → CHCHCHCC*", "times": "2/3", "rev-vdW-DF2": [0.7, 2.16, -9.4, -5.5, -2.7], "r²SCAN+rVV10": [0.67, 2.22, -10.1, -6.0, -3.2], "optB88-vdW": [0.69, 2.11, -8.9, -5.1, -2.4], "RPBE": [0.99, 2.29, -10.8, -6.7, -3.7], "bonds_at_the_saddle": "C–C 2.09 Å", "log10_prefactor": 13.5}, {"step": "CHCHCHCC* → CHCHCH* + C2*", "times": "2/3", "rev-vdW-DF2": [-0.01, 1.52, -3.0, -0.2, 1.7], "r²SCAN+rVV10": [-0.2, 1.47, -2.4, 0.2, 2.1], "optB88-vdW": [-0.03, 1.54, -3.2, -0.4, 1.6], "RPBE": [-0.01, 1.61, -3.9, -1.0, 1.1], "bonds_at_the_saddle": "C–C 2.18 Å", "log10_prefactor": 13.2}, {"step": "CHCHCH* → C2H2* + CH*", "times": "2/3", "rev-vdW-DF2": [0.18, 1.6, -3.5, -0.6, 1.4], "r²SCAN+rVV10": [0.06, 1.6, -3.4, -0.6, 1.4], "optB88-vdW": [0.27, 1.67, -4.2, -1.2, 0.9], "RPBE": [0.25, 1.78, -5.3, -2.2, 0.1], "bonds_at_the_saddle": "C–C 2.24 Å", "log10_prefactor": 13.5}, {"step": "C2H2* → C2H2(g)", "times": "2/3", "rev-vdW-DF2": [2.81, 2.81, -11.8, -6.8, -3.2], "r²SCAN+rVV10": [3.17, 3.17, -15.7, -9.9, -5.9], "optB88-vdW": [2.72, 2.72, -10.8, -5.9, -2.5], "RPBE": [2.24, 2.24, -5.7, -1.7, 1.1], "log10_prefactor": 18.0}, {"step": "C2* → 2 C*", "times": "2/3", "rev-vdW-DF2": [0.35, 1.96, -7.2, -3.6, -1.1], "r²SCAN+rVV10": [0.06, 2.13, -9.0, -5.1, -2.3], "optB88-vdW": [0.35, 1.92, -6.8, -3.3, -0.8], "RPBE": [0.31, 1.99, -7.5, -3.8, -1.3], "bonds_at_the_saddle": "C–C 2.45 Å", "log10_prefactor": 13.6}, {"step": "NO* → N* + O*", "rev-vdW-DF2": [-2.54, 0.16, 11.7, 11.9, 12.1], "r²SCAN+rVV10": [-2.74, 0.22, 11.0, 11.4, 11.7], "optB88-vdW": [-2.61, 0.11, 12.2, 12.3, 12.5], "RPBE": [-2.57, 0.16, 11.6, 11.9, 12.1], "bonds_at_the_saddle": "N–O 1.80 Å", "log10_prefactor": 13.3}, {"step": "CH* → C* + H*", "times": "2/3", "rev-vdW-DF2": [0.42, 1.76, -4.0, -1.0, 1.2], "r²SCAN+rVV10": [0.24, 1.87, -5.2, -1.9, 0.4], "optB88-vdW": [0.39, 1.78, -4.2, -1.2, 1.0], "RPBE": [0.43, 1.78, -4.2, -1.2, 1.0], "bonds_at_the_saddle": "C–H 1.73 Å", "log10_prefactor": 14.5}, {"step": "C* + N* → CN*", "rev-vdW-DF2": [-0.04, 1.46, -2.2, 0.5, 2.4], "r²SCAN+rVV10": [0.16, 1.75, -5.3, -2.0, 0.2], "optB88-vdW": [0.02, 1.47, -2.3, 0.4, 2.3], "RPBE": [0.02, 1.53, -3.0, -0.2, 1.8], "bonds_at_the_saddle": "C–N 2.06 Å", "log10_prefactor": 13.3}, {"step": "CN* + H* → HCN*", "rev-vdW-DF2": [-0.37, 1.0, 3.0, 4.8, 6.1], "r²SCAN+rVV10": [-0.32, 1.09, 2.1, 4.1, 5.5], "optB88-vdW": [-0.37, 1.05, 2.5, 4.4, 5.8], "RPBE": [-0.4, 1.07, 2.3, 4.3, 5.6], "bonds_at_the_saddle": "C–H 1.97 Å", "log10_prefactor": 13.6}, {"step": "HCN* → HCN(g)", "rev-vdW-DF2": [2.14, 2.14, -4.6, -0.8, 1.9], "r²SCAN+rVV10": [2.41, 2.41, -7.6, -3.2, -0.1], "optB88-vdW": [2.06, 2.06, -3.8, -0.1, 2.5], "RPBE": [1.33, 1.33, 3.9, 6.3, 7.9], "log10_prefactor": 18.0}, {"step": "C* + O* → CO*", "rev-vdW-DF2": [1.06, 2.01, -8.1, -4.3, -1.7], "r²SCAN+rVV10": [1.48, 2.35, -11.7, -7.3, -4.3], "optB88-vdW": [1.08, 2.03, -8.2, -4.5, -1.8], "RPBE": [0.68, 2.07, -8.6, -4.8, -2.1], "bonds_at_the_saddle": "C–O 2.00 Å", "log10_prefactor": 13.4}, {"step": "CO* → CO(g)", "rev-vdW-DF2": [1.01, 1.01, 5.8, 7.6, 8.7], "r²SCAN+rVV10": [1.08, 1.08, 5.2, 7.0, 8.3], "optB88-vdW": [0.98, 0.98, 6.2, 7.8, 9.0], "RPBE": [0.68, 0.68, 9.4, 10.5, 11.2], "log10_prefactor": 16.5}, {"step": "2 H* → H2*", "times": "1/2", "rev-vdW-DF2": [1.15, 1.33, -0.4, 2.0, 3.7], "r²SCAN+rVV10": [1.43, 1.52, -2.3, 0.4, 2.3], "optB88-vdW": [1.15, 1.39, -1.0, 1.5, 3.2], "RPBE": [1.08, 1.35, -0.6, 1.8, 3.5], "bonds_at_the_saddle": "H–H 0.88 Å", "log10_prefactor": 13.7}, {"step": "H2* → H2(g)", "times": "1/2", "rev-vdW-DF2": [0.07, 0.07, 10.9, 10.9, 10.8], "r²SCAN+rVV10": [0.06, 0.06, 11.0, 11.0, 10.9], "optB88-vdW": [0.08, 0.08, 10.7, 10.7, 10.7], "RPBE": [-0.02, 0.0, 11.8, 11.6, 11.4], "log10_prefactor": 11.5}, {"step": "Ni* → Ni(s)", "reaction_energy_eV": {"rev-vdW-DF2": 0.51, "r²SCAN+rVV10": 0.51, "optB88-vdW": 0.49, "RPBE": 0.59}}, {"step": "1/2 Ni(s) + Si* → 1/2 NiSi2(s)", "times": "2", "reaction_energy_eV": {"rev-vdW-DF2": -0.02, "r²SCAN+rVV10": 0.07, "optB88-vdW": -0.04, "RPBE": 0.0}}]}, {"dose": "Si3H8", "sum": "1/3 cyclo[CH(Si)CHCHCHCH]* + 2/3 Si3H8(g) → 1/3 CpH(g) + 5/2 H2(g) + 7/3 Si*", "steps": [{"step": "cyclo[CH(Si)CHCHCHCH]* → (Cp)* + Si*", "times": "1/3", "rev-vdW-DF2": [-0.59, 0.37, 10.1, 10.8, 11.3], "r²SCAN+rVV10": [-0.7, 0.44, 9.3, 10.1, 10.7], "optB88-vdW": [-0.51, 0.39, 9.8, 10.6, 11.1], "RPBE": [-0.54, 0.25, 11.4, 11.8, 12.2], "bonds_at_the_saddle": "Si–C 2.34 Å", "log10_prefactor": 14.0}, {"step": "Si3H8(g) → Si3H8*", "times": "2/3", "rev-vdW-DF2": [-0.6, 0.0, 4.9, 4.9, 4.8], "r²SCAN+rVV10": [-0.63, 0.0, 4.9, 4.9, 4.8], "optB88-vdW": [-0.67, 0.0, 4.9, 4.9, 4.8], "RPBE": [0.28, 0.28, -2.0, -1.3, -0.8]}, {"step": "Si3H8* → SiH3SiHSiH3* + H*", "times": "2/3", "note": "Its lowest proposed path had no saddle. Any further barrier is the height of a pose on that path over the lowest one.", "rev-vdW-DF2": [-1.34, 0.0, 13.0, 13.1, 13.1], "r²SCAN+rVV10": [-1.53, 0.0, 13.0, 13.1, 13.1], "optB88-vdW": [-1.34, 0.0, 13.0, 13.1, 13.1], "RPBE": [-1.32, 0.0, 13.0, 13.1, 13.1], "log10_prefactor": 13.1}, {"step": "SiH3SiHSiH3* → SiH3SiH* + SiH3*", "times": "2/3", "rev-vdW-DF2": [-0.57, 0.48, 7.6, 8.5, 9.1], "r²SCAN+rVV10": [-0.66, 0.5, 7.4, 8.3, 9.0], "optB88-vdW": [-0.52, 0.57, 6.6, 7.7, 8.4], "RPBE": [-0.53, 0.72, 5.1, 6.4, 7.3], "bonds_at_the_saddle": "Si–Si 3.07 Å", "log10_prefactor": 12.7}, {"step": "SiH3SiH* → SiH3* + SiH*", "times": "2/3", "rev-vdW-DF2": [-1.04, 0.27, 9.8, 10.2, 10.6], "r²SCAN+rVV10": [-1.26, 0.15, 11.1, 11.3, 11.5], "optB88-vdW": [-0.92, 0.38, 8.6, 9.3, 9.7], "RPBE": [-0.97, 0.39, 8.5, 9.2, 9.7], "bonds_at_the_saddle": "Si–Si 2.51 Å", "log10_prefactor": 12.6}, {"step": "SiH3* → SiH2* + H*", "times": "4/3", "rev-vdW-DF2": [-0.44, 0.41, 8.4, 9.1, 9.5], "r²SCAN+rVV10": [-0.56, 0.31, 9.4, 9.9, 10.3], "optB88-vdW": [-0.39, 0.54, 7.0, 7.9, 8.6], "RPBE": [-0.4, 0.5, 7.4, 8.2, 8.8], "bonds_at_the_saddle": "Si–H 2.18 Å", "log10_prefactor": 12.6}, {"step": "SiH2* → SiH* + H*", "times": "4/3", "rev-vdW-DF2": [-0.92, 0.3, 9.6, 10.0, 10.4], "r²SCAN+rVV10": [-1.16, 0.25, 10.1, 10.5, 10.8], "optB88-vdW": [-0.81, 0.41, 8.3, 9.0, 9.5], "RPBE": [-0.87, 0.34, 9.1, 9.6, 10.0], "bonds_at_the_saddle": "Si–H 1.81 Å", "log10_prefactor": 12.7}, {"step": "SiH* → Si* + H*", "times": "2", "rev-vdW-DF2": [-0.28, 0.56, 7.5, 8.5, 9.2], "r²SCAN+rVV10": [-0.32, 0.56, 7.5, 8.5, 9.2], "optB88-vdW": [-0.27, 0.62, 6.9, 8.0, 8.8], "RPBE": [-0.26, 0.6, 7.1, 8.2, 8.9], "bonds_at_the_saddle": "Si–H 2.02 Å", "log10_prefactor": 13.5}, {"step": "(Cp)* + H* → CpH*", "times": "1/3", "rev-vdW-DF2": [0.35, 1.22, 0.4, 2.6, 4.1], "r²SCAN+rVV10": [0.45, 1.38, -1.3, 1.2, 3.0], "optB88-vdW": [0.37, 1.24, 0.2, 2.4, 4.0], "RPBE": [0.32, 1.19, 0.7, 2.9, 4.4], "bonds_at_the_saddle": "C–H 1.46 Å", "log10_prefactor": 13.3}, {"step": "CpH* → CpH(g)", "times": "1/3", "rev-vdW-DF2": [1.98, 1.98, -1.5, 2.1, 4.6], "r²SCAN+rVV10": [2.3, 2.3, -4.9, -0.7, 2.2], "optB88-vdW": [1.89, 1.89, -0.5, 2.9, 5.2], "RPBE": [0.78, 0.78, 11.3, 12.7, 13.1], "log10_prefactor": 19.5}, {"step": "2 H* → H2*", "times": "5/2", "values": "as above"}, {"step": "H2* → H2(g)", "times": "5/2", "values": "as above"}]}]}, "competing_reactions": {"fastest_steps_of_each_reactant_and_ligand": {"NiCp(NO)*": [{"step": "NiCp(NO)* → Ni(Cp)* + NO*", "values": "as above"}, {"step": "NiCp(NO)* → Ni(NO)* + (Cp)*", "note": "Its top is the highest of several saddles.", "rev-vdW-DF2": [-0.54, 1.15, 0.8, 2.9, 4.3], "r²SCAN+rVV10": [-0.52, 1.25, -0.2, 2.0, 3.6], "optB88-vdW": [-0.38, 1.18, 0.5, 2.6, 4.1], "RPBE": [-0.55, 1.53, -3.2, -0.4, 1.5], "bonds_at_the_saddle": "Ni–C 2.55 Å", "log10_prefactor": 13.0}, {"step": "NiCp(NO)* → Ni(cyclo[CCHCHCHCH])(NO)* + H*", "rev-vdW-DF2": [-0.09, 1.66, -3.0, -0.2, 1.8], "r²SCAN+rVV10": [-0.23, 1.68, -3.2, -0.4, 1.6], "optB88-vdW": [-0.08, 1.76, -4.0, -1.1, 1.0], "RPBE": [0.14, 1.93, -5.8, -2.5, -0.2], "bonds_at_the_saddle": "C–H 1.59 Å", "log10_prefactor": 14.4}, {"step": "NiCp(NO)* → NiCp(NO)(g)", "rev-vdW-DF2": [2.77, 2.77, -11.4, -6.4, -2.9], "r²SCAN+rVV10": [3.27, 3.27, -16.7, -10.8, -6.6], "optB88-vdW": [2.86, 2.86, -12.4, -7.2, -3.6], "RPBE": [1.33, 1.33, 3.9, 6.3, 7.9], "log10_prefactor": 17.9}], "Si3H8*": [{"step": "Si3H8* → SiH3SiHSiH3* + H*", "values": "as above"}, {"step": "Si3H8* → SiH3SiH2SiH2* + H*", "rev-vdW-DF2": [-1.22, 0.0, 12.4, 12.3, 12.2], "r²SCAN+rVV10": [-1.47, 0.0, 13.0, 13.1, 13.1], "optB88-vdW": [-1.14, 0.15, 10.6, 10.8, 10.9], "RPBE": [-1.12, 0.1, 11.1, 11.2, 11.3], "bonds_at_the_saddle": "Si–H 1.88 Å", "log10_prefactor": 12.3}, {"step": "Si3H8* → Si3H8(g)", "rev-vdW-DF2": [0.6, 0.6, 10.6, 11.6, 12.2], "r²SCAN+rVV10": [0.63, 0.63, 10.2, 11.3, 12.0], "optB88-vdW": [0.67, 0.67, 9.8, 10.9, 11.7], "RPBE": [-0.28, 0.0, 13.0, 13.1, 13.1], "log10_prefactor": 16.8}], "(Cp)*": [{"step": "(Cp)* → cyclo[CCHCHCHCH]* + H*", "values": "as above"}, {"step": "(Cp)* → CHCHCHCHCH*", "rev-vdW-DF2": [0.45, 1.62, -3.4, -0.5, 1.6], "r²SCAN+rVV10": [0.36, 1.63, -3.6, -0.6, 1.5], "optB88-vdW": [0.39, 1.65, -3.7, -0.7, 1.4], "RPBE": [0.47, 1.68, -4.0, -1.0, 1.1], "bonds_at_the_saddle": "C–C 2.28 Å", "log10_prefactor": 13.8}], "NO*": [{"step": "NO* → N* + O*", "values": "as above"}, {"step": "NO* → NO(g)", "rev-vdW-DF2": [2.82, 2.82, -12.1, -7.0, -3.4], "r²SCAN+rVV10": [2.98, 2.98, -13.9, -8.5, -4.7], "optB88-vdW": [2.85, 2.85, -12.4, -7.2, -3.6], "RPBE": [1.91, 1.91, -2.4, 1.0, 3.4], "log10_prefactor": 17.8}]}, "the_precursor_alone": {"about": "One dose and purge of the precursor on the clean face at 400 °C, in rev-vdW-DF2's simulation.", "gases_given_off_less_taken_up_per_nm2": {"NiCp(NO)(g)": -7.1, "N2(g)": 3.4, "CpH(g)": 2.5, "H2(g)": 0.68, "C2H2(g)": 0.14}, "left_on_each_nm2": {"O*": 7.1, "Ni*": 2.7, "cyclo[CH(Si)CHCHCHCH]*": 2.5, "cyclo[CCCHCHCH]*": 1.9, "N*": 0.23, "CHCHCH*": 0.14}, "one_of_its_routes": "NiCp(NO)(g) → Ni* + 2/3 CpH(g) + 1/3 cyclo[CCCHCHCH]* + 1/2 N2(g) + O*", "steps": [{"step": "NiCp(NO)(g) → NiCp(NO)*", "values": "as above"}, {"step": "NiCp(NO)* → Ni(Cp)* + NO*", "values": "as above"}, {"step": "Ni(Cp)* → Ni* + (Cp)*", "times": "2/3", "values": "as above"}, {"step": "Ni(Cp)* → Ni(cyclo[CCHCHCHCH])* + H*", "times": "1/3", "rev-vdW-DF2": [-0.15, 1.59, -2.7, -0.2, 1.7], "r²SCAN+rVV10": [-0.31, 1.61, -3.0, -0.4, 1.5], "optB88-vdW": [-0.12, 1.62, -3.1, -0.4, 1.4], "RPBE": [-0.04, 1.89, -6.0, -2.8, -0.6], "bonds_at_the_saddle": "C–H 1.36 Å", "log10_prefactor": 13.8}, {"step": "Ni(cyclo[CCHCHCHCH])* → Ni* + cyclo[CCHCHCHCH]*", "times": "1/3", "rev-vdW-DF2": [0.21, 0.93, 3.7, 5.4, 6.5], "r²SCAN+rVV10": [0.24, 1.13, 1.6, 3.6, 5.0], "optB88-vdW": [0.18, 0.84, 4.7, 6.2, 7.2], "RPBE": [0.15, 0.96, 3.4, 5.1, 6.3], "bonds_at_the_saddle": "Ni–C 2.08 Å", "log10_prefactor": 13.5}, {"step": "cyclo[CCHCHCHCH]* → cyclo[CCCHCHCH]* + H*", "times": "1/3", "values": "as above"}, {"step": "(Cp)* + H* → CpH*", "times": "2/3", "values": "as above"}, {"step": "CpH* → CpH(g)", "times": "2/3", "values": "as above"}, {"step": "NO* → N* + O*", "values": "as above"}, {"step": "2 N* → N2*", "times": "1/2", "rev-vdW-DF2": [1.13, 2.21, -10.1, -6.0, -3.1], "r²SCAN+rVV10": [1.26, 2.37, -11.8, -7.4, -4.3], "optB88-vdW": [1.23, 2.24, -10.4, -6.2, -3.3], "RPBE": [1.17, 2.2, -9.9, -5.9, -3.0], "bonds_at_the_saddle": "N–N 2.04 Å", "log10_prefactor": 13.4}, {"step": "N2* → N2(g)", "times": "1/2", "rev-vdW-DF2": [0.29, 0.29, 13.0, 13.1, 13.1], "r²SCAN+rVV10": [0.42, 0.42, 12.9, 13.1, 13.1], "optB88-vdW": [0.25, 0.25, 13.0, 13.1, 13.1], "RPBE": [-0.59, 0.0, 13.0, 13.1, 13.1], "log10_prefactor": 15.6}]}, "by_thermodynamics": {"about": "Each reactant's most favourable overall reaction by itself or with the film, whatever its rate, among the calculated solids and this network's gases, by rev-vdW-DF2's free energy at 300 °C.", "NiCp(NO)": {"reaction": "27/2 NiSi(s) + NiCp(NO)(g) → 29/4 Ni2Si(s) + 1/4 Si3N4(s) + 1/2 SiO2(s) + 5 SiC(s) + 5/2 H2(g)", "electronic energy, and free energy at 200, 300 and 400 °C with each gas at 1 bar, in eV": {"rev-vdW-DF2": [-8.32, -9.11, -9.18, -9.25], "r²SCAN+rVV10": [-9.8, -10.59, -10.66, -10.72], "optB88-vdW": [-8.98, -9.77, -9.84, -9.9], "RPBE": [-5.87, -6.66, -6.74, -6.8]}, "agreement": "The functionals agree on the sign at 300 °C, where they differ by up to 3.92 eV, or 43% of its mean size."}, "Si3H8": {"reaction": "3 NiSi(s) + Si3H8(g) → 3 NiSi2(s) + 4 H2(g)", "electronic energy, and free energy at 200, 300 and 400 °C with each gas at 1 bar, in eV": {"rev-vdW-DF2": [-0.84, -2.31, -2.58, -2.85], "r²SCAN+rVV10": [-1.04, -2.51, -2.78, -3.06], "optB88-vdW": [-0.44, -1.91, -2.18, -2.46], "RPBE": [-0.26, -1.73, -2.0, -2.28]}, "agreement": "The functionals agree on the sign at 300 °C, where they differ by up to 0.78 eV, or 33% of its mean size."}}, "decomposition_in_the_gas": {"method": "Single points in Gaussian bases in our DFT code, on PBE0-D3(BJ) structures, for the single steps that a search with the learned potential OrbMol-v2 found likeliest. Saddles have transition-state theory's rates, and bonds that break without one a ceiling, from rejoining at every collision. The rates are for 10 Pa of the vapour in 100 Pa of N2, and are forward ones alone, so less is lost where the products rejoin. Surfaces, chains and routes of several steps aren't counted, and can be far faster. Against 5 measured rates of silanes' and aluminium alkyls' eliminations at high pressure, the rates were off by a mean factor of 18.1 in ωB97M-V, 19.8 in PBE0-D3(BJ) and 86.0 in r²SCAN-D4. As free-energy barriers, in ωB97M-V, 8 differences between them of over 0.2 eV (0.68 on average) were 29% off, and 100% had the right sign. So ωB97M-V missed our pass mark (tenfold, with differences under 50% off and 85% right in sign). No transition metal's rate was checked, nor the slowing at low pressure. These rates aren't in the simulation.", "NiCp(NO)": {"fastest_at_400_°C": "NiCp(NO) → NiCp + NO", "doubts": ["Some of these results are doubtful; see the notes after them."], "log10 of a ceiling on the calculated channels' forward rate per second at 200, 300 and 400 °C": {"ωB97M-V": [-5.5, -1.3, 1.3], "PBE0-D3(BJ)": [-10.2, -5.0, -1.4], "r²SCAN-D4": [-22.2, -14.8, -9.7], "ωB97M(2)": [-17.9, -11.3, -6.7], "CCSD(T)": [-17.3, -10.8, -6.3]}, "notes_on_the_results": {"doubts": ["ωB97M-V's energy of NiCp(NO) → NiCp + NO is 108 kJ/mol below CCSD(T)'s 351 (both electronic), so the main value is unsure."]}}, "Si3H8": {"fastest_at_400_°C": "Si3H8 → SiH3SiH + SiH4", "log10 of a ceiling on the calculated channels' forward rate per second at 200, 300 and 400 °C": {"ωB97M-V": [-6.4, -2.3, 0.6], "PBE0-D3(BJ)": [-8.8, -4.2, -1.2], "r²SCAN-D4": [-8.9, -4.2, -1.1], "ωB97M(2)": [-6.9, -2.7, 0.2], "CCSD(T)": [-7.0, -2.7, 0.2]}}}}, "simulated_growth": {"about": "Simulated every 25 °C. Growth is the metal's atoms a nm² in the last cycle, and counts from 0.15. It's unlimited, as in chemical vapour deposition, if it's over 30 or if a dose of the precursor by itself still deposits over a quarter as much after 200 to 1,900 s of it, on the shared steps, which lack any traps or routes that this cycle's add. That deposit may then still be changing, by tenfold or more. What one reactant deposits otherwise is named at about that share, and etching is a net loss of the metal. Such rates assume an endless supply of gas. Self-limited growth needn't be saturated, since the cycle may clear the residues that stop a reactant by itself. A window is where growth is self-limited, the metal's share of the deposit is within 9 at.% of the film's, the precursor doesn't go on depositing with its residues, and no foreign solid is named. One is named only if it's favoured at the end of every dose (in unlimited growth, of the precursor's), among the elements and the incomplete set of compounds, nearly all binary, that were calculated. The face also has to hold over one atom a nm² of each of its foreign elements, even if only in whole ligands, so a solid may be favoured within a window too. Of several, the one that gains most for each of its atoms is named, though another may be more stable. Where the cycles swing, and no solid passes that test in all of them, one that passes it in over half of them is named. Wherever growth passed those tests as self-limited, up to five cycles were also run with the precursor's dose 100 times as long, and likewise with that of any co-reactant with Al or Zn. The precursor's part of a deposit is its metal, and that co-reactant's is all the rest. Unless that part was then under 4.5 atoms a nm², or under 7.5 times the usual growth, whole runs followed with the dose 10 and 100 times as long, and one that swings gives its mean. A rise from one length to the next is steep if each usual dose's length adds over 0.15 atoms a nm², and over a quarter of the usual growth. Growth doesn't count as self-limited where that part passes 45 atoms a nm² (80 for the precursor on a metal, with a co-reactant of Si or B, or with one of Al or Zn where the precursor alone deposits under 0.15) with or after a steep rise, even if it then levels off. Where the hundredfold dose gave under 45, but over 13.5 and over 22.5 times the usual growth, a dose 1,000 times as long was run too, which counts only if its own rise is steep. All those runs start from the clean face, which a longer dose can poison sooner, so a rise can be missed. The amounts are given up to 400 °C, and not for the further runs. All four functionals put every checked deposition from a halide, a carbonyl or RuO4 too far uphill, by about half of its enthalpy's mean size, so a lack of growth, or etching, may be false even where they agree.", "doubt": "The precursor's carbon has no sink in the model's main runs, so any that stays shuts the face, and limits the growth by assumption. A lack of deposition by the precursor alone, or a window's upper end, is therefore no sign that it's stable. In the other limit, if its carbon can also become graphite with no barrier, which may be too easy, the precursor alone still stops up to 650 °C in rev-vdW-DF2. Other residues, or fragments that don't reach bare C, can still shut the face, so that is no sign of stability either. Near or below the simulated amounts of N* and O*, DFT's layers rebuild the face or react, so their saturation is unsure, and a real face may go on reacting.", "rev-vdW-DF2": {"outcomes": {"50 to 275 °C": "no growth of NiSi, with solid Si3N4 favoured", "300 to 500 °C": "no growth of NiSi, with solid SiO2 favoured", "525 to 575 °C": "no growth of NiSi, with solid C favoured", "600 to 650 °C": "self-limited growth, off the film's composition, with solid C favoured"}, "°C": [100, 150, 200, 250, 300, 350, 400], "Ni in a cycle": [0, 0, 0, 0.012, 0.0088, 0, 0], "Si in a cycle": [0, 0, 0.0053, 0.024, 0.018, 0, 0], "Ni from the precursor alone, with no sink for its carbon": [0, 0, 0, 0.013, 0, 0, 0], "Ni from the precursor alone, if its residues can form solids, and its carbon graphite, with no barrier": [0, 0, 0, 0.013, 0, 0, 0], "still_changing_in_the_last_cycle": "75, 275 to 325 and 525 °C", "earlier_cycles_that_did_grow_where_the_last_doesn't,_if_ten_or_more": {"75 °C": 11}, "where_the_layer_swings_from_cycle_to_cycle_so_that_the_last_ones'_mean_is_given": "600 to 650 °C", "C left in broken ligands by its first dose": [3.5, 14, 14, 16, 18, 19, 23], "at_400_°C_where_the_cycles_give_no_growth": {"left_on_each_nm2": {"Si*": 13, "O*": 7.2, "cyclo[CCCHCHCH]*": 2.1}, "most_limiting_step": "CHCHCH* → C2H2* + CH*, in the dose and purge of Si3H8. Its barrier on the bare face is 1.60 eV. Made ten times faster both ways, it raises the growth a few cycles later from 0.00013 to 0.00028, the most of 1 tried that pile up no residue. Over the last 20 of 200 more cycles the mean growth is 0.00022 with that haste, and 5.6e-05 without."}}, "r²SCAN+rVV10": {"outcomes": {"50 to 300 °C": "no growth of NiSi, with solid Si3N4 favoured", "325 to 400 °C": "no growth of NiSi, with solid C favoured", "425 to 525 °C": "no growth of NiSi, with solid SiO2 favoured", "550 to 575 °C": "no growth of NiSi, with solid C favoured", "600 to 650 °C": "self-limited growth, off the film's composition, with solid C favoured"}, "°C": [100, 150, 200, 250, 300, 350, 400], "Ni in a cycle": [0, 0, 0, 0.0056, 0.011, 0, 0], "Si in a cycle": [0, 0.0074, 0.011, 0.011, 0.022, 0, 0], "Ni from the precursor alone, with no sink for its carbon": [0, 0, 0, 0, 0.015, 0, 0], "Ni from the precursor alone, if its residues can form solids, and its carbon graphite, with no barrier": [0, 0, 0, 0, 0.015, 0, 0], "still_changing_in_the_last_cycle": "75, 200, 275 to 325 and 400 °C", "earlier_cycles_that_did_grow_where_the_last_doesn't,_if_ten_or_more": {"100 °C": 13}, "where_the_layer_swings_from_cycle_to_cycle_so_that_the_last_ones'_mean_is_given": "525 to 550 °C", "C left in broken ligands by its first dose": [1.2, 14, 14, 16, 18, 19, 20], "at_400_°C_where_the_cycles_give_no_growth": {"left_on_each_nm2": {"O*": 8.1, "Si*": 6.6, "cyclo[CCCHCHCH]*": 1.8, "cyclo[CH(Si)CHCHCHCH]*": 1.4}, "most_limiting_step": "The face is still slowly filling with O, of which the doses remove less than they bring."}}, "optB88-vdW": {"outcomes": {"50 to 250 °C": "no growth of NiSi, with solid Si3N4 favoured", "275 to 475 °C": "no growth of NiSi, with solid SiO2 favoured", "500 to 525 °C": "self-limited growth, off the film's composition, with solid SiO2 favoured", "550 to 575 °C": "no growth of NiSi, with solid C favoured", "600 to 650 °C": "self-limited growth, off the film's composition, with solid C favoured"}, "°C": [100, 150, 200, 250, 300, 350, 400], "Ni in a cycle": [0, 0, 0.0066, 0.013, 0, 0, 0], "Si in a cycle": [0, 0.0078, 0.013, 0.026, 0, 0, 0], "Ni from the precursor alone, with no sink for its carbon": [0, 0, 0, 0.015, 0, 0, 0], "Ni from the precursor alone, if its residues can form solids, and its carbon graphite, with no barrier": [0, 0, 0, 0.015, 0, 0, 0], "still_changing_in_the_last_cycle": "50, 225 to 300 and 550 °C", "earlier_cycles_that_did_grow_where_the_last_doesn't,_if_ten_or_more": {"75 °C": 15, "300 °C": 10}, "where_the_layer_swings_from_cycle_to_cycle_so_that_the_last_ones'_mean_is_given": "600 to 650 °C", "C left in broken ligands by its first dose": [7.1, 14, 14, 16, 18, 20, 22], "at_400_°C_where_the_cycles_give_no_growth": {"left_on_each_nm2": {"Si*": 13, "O*": 7.9, "cyclo[CCCHCHCH]*": 1.9}, "most_limiting_step": "The face is still slowly filling with O, of which the doses remove less than they bring."}}, "RPBE": {"outcomes": {"50 to 325 °C": "no growth of NiSi, with solid Si3N4 favoured", "350 to 550 °C": "no growth of NiSi, with solid SiO2 favoured", "575 °C": "self-limited growth, off the film's composition, with solid SiC favoured", "600 °C": "no growth of NiSi, with solid C favoured", "625 to 650 °C": "self-limited growth, off the film's composition, with solid C favoured"}, "°C": [100, 150, 200, 250, 300, 350, 400], "Ni in a cycle": [0.007, 0, 0, 0, 0.015, 0, 0], "Si in a cycle": [0.0078, 0.02, 0, 0.0057, 0.03, 0.0095, 0], "Ni from the precursor alone, with no sink for its carbon": [0, 0.011, 0, 0.011, 0.0073, 0.0072, 0], "Ni from the precursor alone, if its residues can form solids, and its carbon graphite, with no barrier": [0, 0.011, 0, 0.011, 0.0073, 0.0072, 0], "still_changing_in_the_last_cycle": "100 to 125, 325 to 350 and 575 °C", "earlier_cycles_that_did_grow_where_the_last_doesn't,_if_ten_or_more": {"150 °C": 34, "175 °C": 17, "200 °C": 10}, "C left in broken ligands by its first dose": [0.011, 0.55, 8.1, 14, 14, 15, 14], "at_400_°C_where_the_cycles_give_no_growth": {"left_on_each_nm2": {"Si*": 13, "O*": 6.6, "cyclo[CCCHCHCH]*": 0.92, "CHCHCH*": 0.082}, "most_limiting_step": "The face is still slowly filling with O, of which the doses remove less than they bring."}}, "rev-vdW-DF2, if every adsorbate crowds every other": {"50 to 250 °C": "no growth of NiSi, with solid Si3N4 favoured", "275 °C": "no growth of NiSi, with solid C favoured", "300 °C": "no growth of NiSi, with solid SiO2 favoured", "325 to 425 °C": "no growth of NiSi, with solid C favoured", "450 °C": "no growth of NiSi, with solid SiO2 favoured", "475 °C": "self-limited growth, off the film's composition, with solid C favoured", "500 to 525 °C": "self-limited growth, off the film's composition, with solid SiO2 favoured", "550 °C": "unlimited growth, off the film's composition, with solid C favoured; the precursor by itself deposits more if its residues can form Ni3C (which is unstable to its elements at 300 °C, and so stands for an impure film)", "575 °C": "self-limited growth, with solid SiO2 favoured; a dose converts or removes nearly all of the main solid within reach, so the amounts may depend on that assumed depth", "600 °C": "self-limited growth; a dose converts or removes nearly all of the main solid within reach, so the amounts may depend on that assumed depth", "625 to 650 °C": "self-limited growth, off the film's composition; a dose converts or removes nearly all of the main solid within reach, so the amounts may depend on that assumed depth"}}, "one_simulated_cycle": {"about": "The mean of the last 27 of the 100 cycles, which swing, of rev-vdW-DF2's simulation at 600 °C, on each nm². Only the largest amounts are given.", "doses": [{"dose": "NiCp(NO)", "gases_given_off_less_taken_up": {"NiCp(NO)(g)": -0.16, "CO(g)": 0.16, "HCN(g)": 0.1, "C2H2(g)": 0.089, "H2(g)": 0.043, "N2(g)": 0.028}, "left_after_its_purge": {"Si*": 13, "cyclo[CCCHCHCH]*": 3.8, "C2*": 0.19, "cyclo[CH(Si)CHCHCHCH]*": 0.079}, "change_in_solids": {"NiSi2(s)": 0.15}}, {"dose": "Si3H8", "gases_given_off_less_taken_up": {"H2(g)": 0.45, "Si3H8(g)": -0.11, "C2H2(g)": 0.067, "CpH(g)": 0.043}, "left_after_its_purge": {"Si*": 13, "cyclo[CCCHCHCH]*": 3.8, "C2*": 0.24}, "change_in_solids": {}}]}, "simulated_window_up_to_400_°C": {"rev-vdW-DF2": "none", "r²SCAN+rVV10": "none", "optB88-vdW": "none", "RPBE": "none", "agreement": "No functional has one.", "rev-vdW-DF2, if every adsorbate crowds every other": "none"}}